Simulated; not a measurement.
{"material": "amorphous Al₀.₉Ti₀.₁O₁.₅₅ on 4H-SiC", "family": "amorphous insulators on GaN and silicon carbide", "design": {"channel": "4H-SiC", "host": "Al", "guest": "Ti", "share": 0.1, "nitrogen": 0}, "what": "band alignment of amorphous Al₀.₉Ti₀.₁O₁.₅₅ on 4H-SiC(0001)", "method": "The line-up is the mean of 10 stacks in r²SCAN, and the insulator's edges are the median of 6 vibrating cells in dielectric-dependent PBE0. All were quenched with the learned potential PET-MAD. The channel's edges are HSE06's, with spin–orbit coupling. The code is our DFT code, but for the channel's lattice and spin–orbit shift and the permittivity, which are VASP's. The interfaces are abrupt, with no interlayer. A stack has a gap if r²SCAN gives it over 0.3 eV at its one k-point. The others are averaged in, and the barriers are unsound if they are the majority. VASP is version 6.6.1, in our patched build r9 for the channel, and our patched build r10 for the permittivity. Stacks and cells of the glass are tested by their structures, with limits of our own, and those that fail are left out of the means. A stack fails if no chain of bonds leads through its insulator, if it holds a molecule of N₂, or if it partly crystallised. A cell of the glass fails for either of the last two reasons, and also counts as partly crystallised if neighbouring cations' bond-order vectors q₆ overlap by over 0.5 on average. One with a bond between two anions is also run in r²SCAN on 2×2×2 k-points, and fails unless it has a gap of at least 0.5 eV there. Any that fail several tests are counted under only one. The method's own check against measurements was made without these tests. In 2 of the 6 cells of the glass that count, the conduction edge passes over a different number of empty levels in the snapshot than at rest, so its shift with the vibrations is partly a change of level. PET-MAD gives forces in two ways, as the gradient of its energy and by a quicker direct prediction, which needn't agree with it. The glass alone was quenched with the gradient. The stacks, and the glasses in the method's own check against measurements, were quenched with the direct forces. On average, the middles of the stacks' films are 91% as dense as the glass. The optical permittivity is from r²SCAN in VASP.", "check_against_measurements": {"summary": "Barriers for holes were compared with 18 photoemission values from three groups, mostly of simple oxides on GaN. A change of insulator within one group's values was 0.63 eV off, against 1.03 eV for predicting no change, but among the metal oxides alone it was hardly better than predicting no change. Barriers for electrons failed the same check (1.6 eV off, no better than no change), and oxynitrides, the interface's own dipole and the other properties are unchecked.", "properties": {"barrier for holes": {"bar": "missed, with an error in a change of 0.63 eV, where 0.5 was allowed and predicting no change gives 1.03", "least_change_taken_as_resolved": "0.65 eV"}}, "failed": {"barrier for electrons": "an error in a change of 1.63 eV, against a bar of 0.50 and 1.60 for predicting no change"}}, "known_limit": "Against 12 measured cases on GaN and SiC, ten of this method's conduction edges were within about 0.8 eV, as often high as low. MgO's was about 3 eV too low, and that of an oxide of Al and Ti 1.5 eV too high. So a change in the barrier for electrons between insulators was no better than predicting none.", "caveats": ["By our own rule, a cell is partly crystallised if its cations' strongest Bragg peak is over half a perfect crystal's. Glassy ones have 0.15 to 0.4 of it, and some lie between.", "The hybrid's gaps of these glasses can miss those of real films by about 2 eV either way. Silica's is 9.9 eV against a measured 8.9 (Afanas'ev and Stesmans, 2000), and MgO's barriers on GaN are 2.3 eV for holes and 0.1 for electrons, against a measured 1.2 and 2.8 (Supardan and colleagues, 2019)."], "why_null": "On GaN, this method put the conduction edge about 3 eV too low for MgO, and 1.5 eV too high for an oxide of Al and Ti, so it gives no barrier for electrons for insulators like those.", "against_photoemission": "This very pair wasn't compared. In the check's Al₂O₃ on 4H-SiC, the insulator's conduction edge over the channel's valence edge is 0.82 eV below one group's measured value, and the barrier for holes is 0.71 eV above one group's measured value. This design may miss by another amount.", "percent_of_stacks_with_a_gap": 90.0, "channel_gap_ev": 3.137, "values": {"electron_barrier_ev": null, "hole_barrier_ev": 3.093, "insulator_gap_ev": 6.869, "density_g_cm3": 2.996, "optical_permittivity": 2.856}, "standard_errors_of_sampling": {"electron_barrier_ev": null, "hole_barrier_ev": 0.086, "insulator_gap_ev": 0.159, "density_g_cm3": 0.04, "optical_permittivity": 0.038}, "tests_of_the_structures": {"stacks": {"calculated": 10, "passed": 10}, "cells_of_the_glass": {"calculated": 6, "passed": 6}}, "definitions": "The barrier for holes is the channel's valence edge less the insulator's, and that for electrons is the insulator's conduction edge less the channel's. By our own rule, the glass's valence edge passes over one filled level for every 20 anions, which in oxides usually puts it 0.2 to 0.7 eV under the highest, and with nitrogen can put it further. Its conduction edge passes over up to as many empty levels that are spread over fewer than ten atoms.", "run_times": ["r²SCAN and HSE06 on the channel's crystal in our DFT code (8 atoms): 8 s on 16 vCPUs (Intel Xeon).", "melt and quench of the insulator on the channel with PET-MAD, 10 runs (292 atoms): 1,363 to 2,437 s each on 16 vCPUs (AMD EPYC).", "r²SCAN relaxation of the stack in our DFT code, 10 runs (388 atoms): 156 to 417 s each on 16 vCPUs (AMD EPYC, Intel Xeon).", "melt, quench and vibrations of the glass with PET-MAD, on its energy's gradient, 6 runs (125 atoms): 5,654 to 5,824 s each on 4 vCPUs (AMD EPYC).", "r²SCAN relaxation of the glass in our DFT code, 6 runs (125 atoms): 121 to 263 s each on 16 vCPUs (AMD EPYC, Intel Xeon).", "levels of the glass in our DFT code, once with HSE06 and twice with dielectric-dependent PBE0, 6 runs (125 atoms): 168 to 220 s each on 16 vCPUs (AMD EPYC)."]}